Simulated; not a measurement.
{"formula": "Gd2Si2O7", "space_group": "P-1", "property": "dielectric response", "method": {"name": "r²SCAN finite displacements for the vibrations and the Born charges, by forces and Berry phases, and HSE06 perturbation theory for the electronic permittivity, at 0 K, in its magnetic order", "program": "dft", "known_error": "In our tests of this method on magnetic insulators in which HSE06 gave a value, most of them with a U, the electronic permittivity was typically 5% from the measured one (12 crystals, whose mean errors reached 10%), and the static one typically 7% (15, many measured at room temperature, whose mean errors reached 21%)."}, "notes": ["Perturbation theory here doesn't take r²SCAN with spin, so the electronic permittivity is HSE06's, on the same structure.", "The indices and the reflectance, at normal incidence, hold well below the gap and above the vibrations, and the polarisability is by Clausius and Mossotti's relation. A single permittivity is a mean over directions, and the single index and the reflectance follow from the mean electronic permittivity. The principal indices are listed lowest first, and the birefringence is their spread.", "Tensors have x along a and y in the plane of a and b, and a Born tensor is that of the atom at its site's listed position, with a row for each direction of the field. An element's sites are numbered in the structure's order.", "The listed frequencies are harmonic, at Γ and transverse, with each degenerate set given once. Stability away from Γ wasn't calculated.", "The remaining notes are on the crystal's structure and ground state.", "The gap in r²SCAN is typically 20 to 30% too narrow, by our tests.", "r²SCAN can choose the wrong magnetic order, or give one to a crystal that really has none."], "caution": "The crystal's structure or ground state is in some doubt; see the notes after the results.", "structure": {"cell": {"a": 6.679, "b": 6.713, "c": 12.137, "alpha": 94.05, "beta": 90.74, "gamma": 91.53}, "sites": [["Gd", "2i", 0.0518, 0.3267, 0.1165], ["Gd", "2i", 0.118, 0.0873, 0.3598], ["Gd", "2i", 0.3317, 0.8254, 0.1068], ["Gd", "2i", 0.3659, 0.2313, 0.6312], ["Si", "2i", 0.1476, 0.6244, 0.3839], ["Si", "2i", 0.1528, 0.151, 0.8834], ["Si", "2i", 0.3754, 0.7308, 0.5955], ["Si", "2i", 0.4883, 0.67, 0.8248], ["O", "2i", 0.0007, 0.6667, 0.0819], ["O", "2i", 0.0025, 0.9904, 0.8149], ["O", "2i", 0.0328, 0.2322, 0.5721], ["O", "2i", 0.0773, 0.419, 0.3164], ["O", "2i", 0.2276, 0.91, 0.6215], ["O", "2i", 0.2329, 0.0869, 0.0016], ["O", "2i", 0.2894, 0.7759, 0.3157], ["O", "2i", 0.2888, 0.5757, 0.493], ["O", "2i", 0.3028, 0.7101, 0.9059], ["O", "2i", 0.3431, 0.2142, 0.8127], ["O", "2i", 0.3588, 0.4867, 0.1277], ["O", "2i", 0.3784, 0.1376, 0.2093], ["O", "2i", 0.3991, 0.5801, 0.6968], ["O", "2i", 0.4168, 0.173, 0.4453]], "relaxed_in": "r²SCAN", "starting_structure": "a measured one from the Crystallography Open Database"}, "values": {"static_permittivity": 13.4, "electronic_permittivity": 3.25, "ionic_permittivity": 10.2, "refractive_index": 1.8, "principal_refractive_indices": [1.787, 1.799, 1.823], "birefringence": 0.036, "reflectance_below_the_gap": 0.082, "electronic_polarisability_Å3_per_formula_unit": 13.9, "static_permittivity_tensor": [[13.0, -1.8, 0.2], [-1.8, 13.0, -1.2], [0.2, -1.2, 14.3]], "electronic_permittivity_tensor": [[3.28, 0.02, 0.06], [0.02, 3.25, 0.02], [0.06, 0.02, 3.23]], "born_charges_e": [{"site": "Gd1", "mean": 3.86, "tensor": [[3.93, 0.07, 0.31], [0.13, 4.01, 0.01], [0.21, -0.02, 3.64]]}, {"site": "Gd2", "mean": 3.89, "tensor": [[4.1, 0.12, 0.1], [0.14, 3.76, -0.02], [0.18, 0.02, 3.81]]}, {"site": "Gd3", "mean": 3.96, "tensor": [[3.72, -0.19, 0.32], [-0.2, 4.4, 0.02], [0.43, -0.05, 3.77]]}, {"site": "Gd4", "mean": 4.05, "tensor": [[3.98, 0.29, 0.27], [0.21, 3.82, -0.01], [0.14, 0.07, 4.36]]}, {"site": "Si1", "mean": 3.3, "tensor": [[3.17, -0.13, -0.03], [0.16, 3.63, 0.35], [0.15, 0.17, 3.1]]}, {"site": "Si2", "mean": 3.28, "tensor": [[3.55, 0.14, -0.12], [0.05, 2.9, 0.2], [-0.2, 0.1, 3.38]]}, {"site": "Si3", "mean": 3.36, "tensor": [[3.41, 0, 0.1], [-0.15, 3.29, -0.14], [0.01, 0, 3.38]]}, {"site": "Si4", "mean": 3.36, "tensor": [[3.65, -0.03, -0.17], [-0.06, 3.09, -0.12], [-0.11, -0.01, 3.35]]}, {"site": "O1", "mean": -2.12, "tensor": [[-2.03, 0.28, -0.12], [0.35, -2.46, -0.06], [-0.1, -0.08, -1.88]]}, {"site": "O2", "mean": -2.14, "tensor": [[-1.92, -0.38, -0.42], [-0.39, -2.18, -0.3], [-0.43, -0.22, -2.33]]}, {"site": "O3", "mean": -2.09, "tensor": [[-2.62, 0.3, 0.13], [0.21, -1.95, -0.1], [0.12, -0.09, -1.69]]}, {"site": "O4", "mean": -2.04, "tensor": [[-1.28, -0.09, -0.07], [-0.14, -2.79, -0.41], [-0.13, -0.43, -2.06]]}, {"site": "O5", "mean": -2.04, "tensor": [[-2.51, 0.18, 0.13], [0.16, -2.28, -0.12], [0.19, -0.19, -1.32]]}, {"site": "O6", "mean": -2.07, "tensor": [[-1.75, 0.42, -0.16], [0.44, -2.02, 0.27], [-0.11, 0.29, -2.45]]}, {"site": "O7", "mean": -2.09, "tensor": [[-2.3, -0.01, 0.12], [-0.06, -2.07, 0.2], [0.12, 0.32, -1.9]]}, {"site": "O8", "mean": -1.94, "tensor": [[-1.72, -0.07, -0.62], [-0.03, -1.69, -0.08], [-0.62, -0.13, -2.42]]}, {"site": "O9", "mean": -2.05, "tensor": [[-2.74, 0.03, 0.45], [0.04, -1.33, -0.22], [0.41, -0.2, -2.09]]}, {"site": "O10", "mean": -2.15, "tensor": [[-2.46, -0.21, 0.3], [-0.18, -1.3, 0.26], [0.3, 0.37, -2.68]]}, {"site": "O11", "mean": -2.1, "tensor": [[-2.3, 0.16, -0.24], [0.12, -2.72, 0.27], [-0.28, 0.23, -1.29]]}, {"site": "O12", "mean": -2.06, "tensor": [[-1.99, -0.37, 0.15], [-0.4, -2.39, 0], [0.08, -0.05, -1.81]]}, {"site": "O13", "mean": -2.03, "tensor": [[-1.35, -0.12, -0.42], [-0.02, -2.2, 0.01], [-0.35, 0, -2.52]]}, {"site": "O14", "mean": -2.14, "tensor": [[-2.57, -0.39, 0.01], [-0.36, -1.48, -0.02], [0, -0.09, -2.36]]}], "infrared_active_frequencies_cm-1": [50, 62, 74, 86, 105, 116, 127, 135, 138, 149, 172, 175, 186, 203, 207, 210, 216, 225, 239, 246, 248, 264, 275, 276, 283, 286, 298, 311, 342, 345, 362, 380, 395, 411, 438, 444, 451, 470, 481, 498, 511, 516, 524, 540, 543, 556, 590, 679, 706, 835, 840, 843, 870, 892, 907, 927, 948, 954, 963, 980, 989, 1004, 1026], "permittivity_that_each_adds": [0.8, 0.31, 0.98, 0.1, 0.6, 0.25, 0.94, 0.02, 0.24, 0.21, 0.13, 0.4, 0.44, 0.53, 0.04, 0.9, 0.17, 0.03, 0.24, 0.18, 0.18, 0.15, 0.13, 0.03, 0.01, 0.23, 0.17, 0.06, 0.02, 0.02, 0.04, 0.0, 0.05, 0.08, 0.11, 0.01, 0.06, 0.1, 0.15, 0.03, 0.04, 0.04, 0.03, 0.02, 0.03, 0.02, 0.0, 0.03, 0.06, 0.1, 0.11, 0.04, 0.08, 0.04, 0.03, 0.04, 0.09, 0.02, 0.05, 0.07, 0.02, 0.04, 0.02], "other_optical_frequencies_cm-1": [43, 53, 69, 78, 86, 98, 104, 112, 116, 124, 141, 147, 152, 180, 185, 194, 197, 204, 222, 230, 232, 237, 247, 255, 263, 267, 275, 279, 290, 298, 323, 347, 359, 367, 377, 388, 407, 436, 441, 458, 476, 489, 506, 512, 525, 534, 545, 555, 567, 576, 682, 716, 828, 852, 864, 878, 891, 913, 934, 945, 958, 960, 965, 971, 1005, 1018], "highest_polar_longitudinal_frequency_cm-1": 1080}, "ground_state": {"method": "r²SCAN", "program": "dft", "energy_above_hull_meV_per_atom": 0, "magnetic_order": "ferrimagnetic", "kind_of_order_is_decided_in_this_method": false}, "notes_on_the_results": {"notes": ["Of the 10.2 that the ions add to the mean permittivity, 0.98 comes from the vibration at 74 cm⁻¹ (kinetic energy 79% Gd and 16% O), 0.94 from that at 127 cm⁻¹ (50% Gd, 38% O and 12% Si) and 0.90 from that at 210 cm⁻¹ (63% O, 22% Gd and 16% Si). The lowest vibration that adds 0.1 or more is at 50 cm⁻¹ (76% Gd and 22% O), and adds 0.80. The polar vibrations' mean frequency, weighted by what each adds and taken over inverse squares, is 110 cm⁻¹.", "The lowest optical vibration's kinetic energy is 83% Gd and 11% O, and the highest one's 60% O and 40% Si.", "The structure's symmetry forbids piezoelectricity.", "For comparison, the crystal was relaxed again and calculated wholly in PBEsol. Its volume there is 1.1% smaller. That gives a mean electronic permittivity of 3.76 and a static one of 14.6, with the lowest vibration at 40 cm⁻¹. That relaxation, and any run in PBEsol with phonons or Berry phases, count in this record's times, but not in its values.", "The remaining notes are on the crystal's structure and ground state.", "The magnetic order is undecided, since the lowest states are too close to rank with confidence. Its opposed Gd moments are equal, as in an antiferromagnet, and it counts as ferrimagnetic only because no symmetry relates their sites."]}, "run_times": {"this_property": ["r²SCAN finite-difference Γ-point phonons with their ground state (44 atoms, 18 k-points, spin-polarised): 52 min on 16 vCPUs (AMD EPYC).", "r²SCAN single point with Berry-phase polarisation, 111 runs (44 atoms, 32 k-points, spin-polarised): 8.7 to 80 min each on 4 vCPUs, summing to 40 h.", "r²SCAN single point with Berry-phase polarisation, 15 runs (44 atoms, 32 k-points, spin-polarised): 3.2 to 8.6 min each on 16 vCPUs, summing to 73 min.", "r²SCAN single point with Berry-phase polarisation, 7 runs (44 atoms, 32 k-points, spin-polarised): 25 to 28 s each on one H100 GPU, summing to 3.1 min.", "HSE06 single point (44 atoms, 9 k-points, spin-polarised): 56 s on 16 vCPUs (AMD EPYC).", "HSE06 DFPT permittivity and Born charges with their ground state (44 atoms, 9 k-points, spin-polarised): 21 min on 32 vCPUs (Intel Xeon).", "PBEsol single point, 2 runs (44 atoms, spin-polarised): 96 s (18 k-points) and 4.8 min (90 k-points) on 4 vCPUs (Intel Xeon).", "PBEsol relaxation (44 atoms, 18 k-points, spin-polarised, 8 steps): 1.7 min on 4 vCPUs (AMD EPYC 9R45).", "PBEsol single point with band energies, 2 runs (44 atoms, 90 k-points, spin-polarised): 5 s (bands at 52 k-points) and 6 s (bands at 105 k-points) on one H100 GPU.", "PBEsol DFPT Γ-point phonons, permittivity and Born charges with their ground state (44 atoms, 18 k-points, 32-point k-mesh for the field's response in a reduced basis, spin-polarised): 6.1 min on one H100 GPU.", "Together these used 205 vCPU-hours and 9.4 min of an H100."]}}